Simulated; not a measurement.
{"formula": "Rb3PdO2", "space_group": "Pnnm", "property": "band gap", "method": {"name": "HSE06, without phonons or spin–orbit coupling", "program": "dft", "known_error": "In our one test on a magnet of a 4d or 5d metal HSE06's gap was about 2 eV wider than the measured one, and in 44 magnetic insulators of 3d metals it missed by 0.7 eV on average."}, "notes": ["Whether the gap is direct is judged in the zone of the magnetic cell, which is twice as large as the crystal's primitive cell and folds its bands.", "The remaining notes are on the crystal's structure and ground state.", "r²SCAN+rVV10 can choose the wrong magnetic order, or give one to a crystal that really has none."], "caution": "Some of these results are doubtful; see the notes after them.", "structure": {"cell": {"a": 6.022, "b": 10.85, "c": 4.49}, "sites": [["Rb", "2a", 0, 0, 0], ["Rb", "4g", 0.391, 0.2362, 0], ["Pd", "2c", 0, 0.5, 0], ["O", "4g", 0.2509, 0.6126, 0]], "relaxed_in": "r²SCAN+rVV10", "starting_structure": "a calculated one from the Alexandria database"}, "values": {"band_gap_eV": 1.81, "gap_type": "indirect", "least_direct_gap_eV": 1.89, "sizes_of_the_largest_moments_within_atomic_spheres_μB": {"Pd": 0.51, "O": 0.21}}, "ground_state": {"method": "r²SCAN+rVV10", "program": "dft", "energy_above_hull_meV_per_atom": 55, "band_gap_eV": 0.29, "magnetic_order": "antiferromagnetic"}, "notes_on_the_results": {"notes": ["HSE06 can hold up moments and open a false gap in a compound of a 4d or 5d metal that is really a metal, as many ruthenates and molybdates are."]}, "run_times": {"this_property": ["HSE06 single point with band energies, 2 runs (24 atoms, 16 k-points, spin-polarised): 79 s (bands at 6 k-points) and 1.7 min (bands at 12 k-points) on 32 vCPUs (Intel Xeon)."]}}